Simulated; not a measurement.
{"formula": "PdAuZn6", "space_group": "C2/m", "property": "plasma frequency and Fermi velocity", "method": {"name": "r²SCAN", "program": "The DFT code and BoltzTraP2 26.3.1", "known_error": "In our tests on 28 metals, its plasma frequencies missed the measured ones by 13% in the median and were mostly too high, most of all in the magnets Fe and FeSn, at 1.7 and 2.6 times the measured."}, "notes": ["BoltzTraP2 interpolated the bands from 1234 irreducible k-points. The sums over the Fermi surface are at 300 K, without spin–orbit coupling. The plasma frequency is Drude's, unscreened. All electrons are taken to have one mean free path λ, which isn't calculated. Correlations that make electrons heavier are left out."], "structure": {"cell": {"a": 11.939, "b": 4.468, "c": 4.785, "beta": 113.38}, "sites": [["Pd", "2a", 0, 0, 0], ["Au", "2d", 0, 0.5, 0.5], ["Zn", "4i", 0.1283, 0, 0.5836], ["Zn", "4i", 0.2453, 0, 0.1755], ["Zn", "4i", 0.3739, 0, 0.8402]], "relaxed_in": "r²SCAN", "starting_structure": "a calculated one from the Alexandria database"}, "values": {"plasma_frequency_eV": 7.38, "rms_fermi_velocity_1e5_m_per_s": 11.6, "resistivity_times_mean_free_path_1e-16_ohm_m2": 10.8, "lowest_plasma_frequency_eV": 6.63, "highest_plasma_frequency_eV": 8.15, "resistivity_times_mean_free_path_along_best_axis_1e-16_ohm_m2": 9.12, "resistivity_times_mean_free_path_along_worst_axis_1e-16_ohm_m2": 12.9}, "ground_state": {"method": "r²SCAN", "program": "dft", "energy_above_hull_meV_per_atom": 61, "magnetic_order": "none"}, "notes_on_the_results": {"notes": ["The plasma frequency is 8.15 eV along b, 7.29 normal to the bc plane and 6.63 along c, with a root mean square of 7.38. On their own k-mesh, these sums have 0.23 states per eV and atom at the Fermi level.", "The resistivity times λ is 9.12 × 10⁻¹⁶ Ω m² along b, 11.0 normal to the bc plane and 12.9 along c, with a harmonic mean of 10.8."]}, "run_times": {"this_property": ["r²SCAN single point with band energies, 5 runs (8 atoms, 384 k-points): from 8 s (bands at 320 k-points) to 35 s (bands at 1,234 k-points) on 16 vCPUs, summing to 71 s.", "BoltzTraP2, band interpolation and Boltzmann transport, 3 runs (8 atoms, 5 bands): from 10 s (165 irreducible k-points) to 15 s (1,234 irreducible k-points) on 4 vCPUs (Intel Xeon), summing to 35 s.", "Together these used 21 vCPU-minutes."]}}